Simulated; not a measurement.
{"formula": "GdAlO3", "space_group": "Imma", "property": "surface energy and band edges", "of": {"face": "(1 2 1)", "termination": "2 O, with O at 0.88 Å beneath it as cut"}, "method": {"name": "r²SCAN on a slab, with HSE06 for the band edges that are marked so", "program": "dft", "known_error": "Magnets with a gap are untested, and on ten faces of other crystals ionisation energies were on average 0.8 eV too low in r²SCAN and 0.4 eV off in HSE06, and up to 1.7 and 1.1 too low."}, "notes": ["The slab was started in the crystal's magnetic order, and no other was tried at the face.", "The band edges are the crystal's own, and leave out the face's states in the gap.", "The moments are sizes, for each element's outermost atoms, however deep those lie. Each is within a sphere whose radius is about 0.4 of its atom's shortest bond, so a change in that bond at the face changes the value by that alone.", "The cut breaks 25.5 Gd–O (2.39 to 2.89 Å) and 10.2 Al–O (1.89 to 1.91 Å) bonds per nm², for the two new faces together.", "The slab's atoms weren't shaken in DFT, so any distortion that orders the orbitals at the face may have been missed. In our tests with a U on six faces whose ions have a choice of orbitals, shaking lowered two surface energies, by 12 and 23%.", "The slab is bare and stoichiometric. A learned potential (PET-OMat, with Tb for Gd) chose its cut and starting positions, from which r²SCAN relaxed it, with its middle held. A reconstruction may have been missed.", "The remaining notes are on the crystal's structure and ground state.", "The gap in r²SCAN is typically 20 to 30% too narrow, by our tests.", "r²SCAN can choose the wrong magnetic order, or give one to a crystal that really has none."], "caution": "Some of these results are doubtful; see the notes after them.", "structure": {"cell": {"a": 5.238, "b": 7.44, "c": 5.287}, "sites": [["Gd", "4e", 0, 0.25, 0.4908], ["Al", "4a", 0, 0, 0], ["O", "4e", 0, 0.25, 0.9221], ["O", "8g", 0.25, 0.0424, 0.25]], "relaxed_in": "r²SCAN", "starting_structure": "a guess, made by putting other elements into another crystal's structure, and relaxing or resizing it with learned potentials", "slab": {"atoms": 60, "thickness_A": 15.8, "surface_cell": {"a": 5.26, "b": 7.44, "gamma": 90.4}}}, "values": {"surface_energy_J_per_m2": 1.53, "ionisation_energy_eV": 7.09, "electron_affinity_eV": 2.55, "ionisation_energy_hse06_eV": 7.82, "electron_affinity_hse06_eV": 1.97, "gap_at_face_eV": 4.16, "filled_surface_states_above_valence_top_eV": 0.37, "tensile_surface_stress_averaged_over_directions_N_per_m": 2.3, "outer_atoms_move_out_from_slab_middle_A": {"O": -0.15}, "moment_within_spheres_of_topmost_atoms_μB": {"Gd": 6.84}, "their_moment_within_spheres_in_the_crystal_μB": {"Gd": 6.86}}, "ground_state": {"method": "r²SCAN", "program": "dft", "energy_above_hull_meV_per_atom": 10, "magnetic_order": "antiferromagnetic"}, "notes_on_the_results": {"notes": ["The surface stress isn't converged with thickness: a thinner slab gives 1.7 N/m.", "The remaining notes are on the crystal's structure and ground state.", "The crystal lies 10 meV per atom above another structure of this formula, a measured one (COD 2014561) in space group Pnma."]}, "run_times": {"this_property": ["The learned potential PET-OMat, first guess at the structure, which DFT may not use (10 atoms): 10 s on 4 vCPUs (AMD EPYC).", "The learned potential PET-OMat, screening and relaxations of candidate slabs, 4 runs (at most 96 atoms): from 78 s (1 face) to 5.3 min (12 faces) on 16 vCPUs (AMD EPYC), summing to 10 min.", "r²SCAN relaxation in a fixed cell, 6 runs (spin-polarised, cell with vacuum): from 45 s (40 atoms, 12 k-points, 5 steps) to 4.0 min (100 atoms, 8 k-points, 9 steps) on 16 vCPUs (AMD EPYC), summing to 10 min.", "r²SCAN single point, 12 runs (spin-polarised): from 21 s (40 atoms, 6 k-points, cell with vacuum) to 9.4 min (100 atoms, 64 k-points, cell with vacuum) on 16 vCPUs (AMD EPYC), summing to 20 min.", "r²SCAN single point, 4 runs (spin-polarised): from 20 s (10 atoms, 120 k-points) to 31 s (20 atoms, 72 k-points) on 4 vCPUs (AMD EPYC), summing to 1.8 min.", "r²SCAN single point with band energies, 3 runs (12 k-points, spin-polarised, cell with vacuum): from 84 s (60 atoms, bands at 29 k-points) to 3.4 min (100 atoms, bands at 18 k-points) on 16 vCPUs (AMD EPYC), summing to 6.8 min.", "r²SCAN single point with band energies, 2 runs (10 atoms, bands at 1 k-point, spin-polarised): 9 s (4×4×4 k-mesh) and 10 s (48 k-points) on 4 vCPUs (AMD EPYC).", "HSE06 single point with band energies (10 atoms, 48 k-points, bands at 6 k-points, spin-polarised): 18 s on 16 vCPUs (AMD EPYC).", "HSE06 single point, 3 runs (6 k-points, spin-polarised, cell with vacuum): from 1.8 min (40 atoms) to 3.1 min (60 atoms) on 16 vCPUs (AMD EPYC), summing to 6.8 min.", "Together these used 15 vCPU-hours.", "These runs were for 4 cuts of its faces together."]}}